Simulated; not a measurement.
{"formula": "V2Ru3Zn", "space_group": "P4/mmm", "property": "electric field gradients and quadrupole couplings", "method": {"name": "r²SCAN", "program": "dft", "known_error": "In our tests on 74 crystals, none a known magnet or with a U, 83 quadrupole couplings lay typically 10% from the measured ones, but small ones can be far off, and in four salts with nearly degenerate d orbitals Fe's Mössbauer splittings were mostly 1.6 to 3 times too large."}, "notes": ["The gradients are for atoms at rest. Vzz is the tensor's principal value of largest size. A coupling is the size of eQVzz/h, for the isotope's tabulated quadrupole moment Q (Stone, IAEA, INDC(NDS)-0833, 2021). A site's number counts its element's sites in the structure's order.", "The gradients are those of the magnetic state, whose order, uneven filling of the orbitals or slight distortion can give a site a gradient or an asymmetry that the structure's symmetry forbids. Where it makes a site's atoms differ, the largest is given. An NQR line leaves out the hyperfine field of that order, which would split it."], "caution": "Some of these results are doubtful; see the notes after them.", "values": {"sites": {"V": {"Vzz_1e21_V_per_m2": 2.11, "asymmetry": 0.0, "Vzz_axis": "along c", "isotope": "51V", "quadrupole_coupling_size_MHz": 2.65, "highest_NQR_line_MHz": 0.568}, "Ru1": {"Vzz_1e21_V_per_m2": -2.91, "asymmetry": 0.0, "isotope": "101Ru", "quadrupole_coupling_size_MHz": 32.3, "highest_NQR_line_MHz": 9.7}, "Ru2": {"Vzz_1e21_V_per_m2": -3.24, "asymmetry": 0.0, "isotope": "101Ru", "quadrupole_coupling_size_MHz": 36.0, "highest_NQR_line_MHz": 10.8}, "Zn": {"Vzz_1e21_V_per_m2": -0.79, "asymmetry": 0.0, "isotope": "67Zn", "quadrupole_coupling_size_MHz": 2.34, "highest_NQR_line_MHz": 0.703}}}, "structure": {"cell": {"a": 2.992, "c": 8.955}, "sites": [["V", "2g", 0, 0, 0.1744], ["Ru", "1c", 0.5, 0.5, 0], ["Ru", "2h", 0.5, 0.5, 0.3221], ["Zn", "1b", 0, 0, 0.5]], "relaxed_in": "r²SCAN", "starting_structure": "a calculated one from the Open Quantum Materials Database"}, "ground_state": {"method": "r²SCAN", "program": "dft", "energy_above_hull_meV_per_atom": 0, "magnetic_order": "ferromagnetic", "kind_of_order_is_decided_in_this_method": false}, "notes_on_the_results": {"notes": ["By Löwdin's projections, V's d orbitals hold 3.80 electrons, and dxy + dx²−y² − (dxz + dyz)/2 − dz² is +0.10, with z along the axis of Vzz. These counts move charge from anions to cations, so they compare only between sites with like neighbours, and to about 0.03 electron. A positive imbalance makes Vzz more positive, but uneven p orbitals, which aren't counted, often outweigh it.", "At Ru1, Ru2 and Zn, a coarser mesh of k-points may change the gradient by up to a quarter, or by 0.04 × 10²¹ V/m² where it is small.", "The remaining notes are on the crystal's structure and ground state.", "DFT often gives a metal weak moments that the real one lacks, so this one's may not be real."]}, "run_times": {"this_property": ["r²SCAN single point with electric field gradients, 2 runs (6 atoms, spin-polarised): 49 s (2,250 k-points) and 85 s (4,800 k-points) on 16 vCPUs (AMD EPYC).", "r²SCAN single point (6 atoms, 1,152 k-points, spin-polarised): 1.8 min on 4 vCPUs (AMD EPYC).", "Together these used 43 vCPU-minutes."]}}